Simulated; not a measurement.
{"fragment": "CCHCHCCHC", "formula": "C6H3", "face": "RuAl(110)", "about": "Part of a network of reactions for the thermal atomic layer deposition of RuAl on itself. The slab was cut from the crystal at rev-vdW-DF2's lattice (a = 2.993 Å), and is 6.3 Å thick, with its lowest 50% of atoms held and Al and Ru outermost. In rev-vdW-DF2 its surface energy is 42% above that of the lowest face that was tried, (100), at chemical potentials midway between those of the film's equilibria with its two neighbouring solids. In rev-vdW-DF2's tests of this slab with Cl, CO and an adatom, a finer k-mesh than the energies' moved an energy of adsorption by up to 0.007 eV (0.4%), a wider cell (where the site was the same) by 0.01 eV (0.6%), and more held layers by 0.05 eV (2.7%), where the percentages are of those energies' mean size. The clean slab has no moment in rev-vdW-DF2, but r²SCAN+rVV10 has a magnetic state that is 1 meV an atom lower, which isn't used.", "method": "Plane-wave PAW DFT. rev-vdW-DF2 made the structures and vibrations, from starts that learned potentials proposed, and r²SCAN+rVV10, optB88-vdW and RPBE are single points on those structures. optB88-vdW is close kin to rev-vdW-DF2, so their agreement shows little, and RPBE has no dispersion, so it binds large fragments too weakly. A star marks what is adsorbed. Each fragment is alone in its cell on a clean face, where a film that grows is crowded and rough. Energies are electronic, with no zero-point energy unless they say so. The slab is Al32Ru32, with its lowest 32 atoms held, in a cell of 1.01 nm² by 22.5 Å, with a dipole correction. Its k-mesh is 2×2 shifted for structures and 3×3 for energies, which are extrapolated from a Gaussian smearing of 0.2 eV. Each energy had a search for lower electronic states. rev-vdW-DF2's also tested for a magnet, and the other methods have spin only where it found one. Free molecules and solids were relaxed in rev-vdW-DF2 too, in cells and meshes of their own, and each method has one cutoff for them and the slab. Atoms count as bonded within 1.22 times the sum of their covalent radii plus 0.1 Å, and hollows of different stacking aren't told apart. Wavenumbers are with the slab held still, so by the reduced mass the stretch of a bond to one of its atoms is too low, by up to about half where that atom is much the lighter.", "search": "The learned potential PET-MAD relaxed 112 starts, which were made by docking it at random sites. It then tried 96 changes to the lowest. Another learned potential relaxed 144 more starts. DFT relaxed 5 of the proposed structures.", "known_errors": ["Against 9 binding energies of H, O and small molecules on Ru, Rh and Ir, derived from measurements, the mean absolute error was 0.33 eV (29% of the mean size) in rev-vdW-DF2, 0.49 (43%) in r²SCAN+rVV10, 0.33 (29%) in optB88-vdW and 0.29 (25%) in RPBE. In rev-vdW-DF2, all of them were too strong. RPBE's error is mostly that of NH₃ and two alkanes, which it binds too weakly or not at all. In rev-vdW-DF2, 7 differences between them of over 0.2 eV (0.61 on average) were 25% off, and 100% had the right sign. So rev-vdW-DF2 missed our pass mark (0.2 eV and 25%, with differences under 50% off and 85% right in sign). Trends between faces are barely tested. No measured case had a halogen, a precursor or a large ligand, or was on Mo or a compound.", "A random 75 early fragments were searched again, about three times as hard and from another seed. In rev-vdW-DF2 that found a state over 0.1 eV lower (3% of a mean formation energy) in 6 of them, by at most 0.8 eV. The larger ones among them had had about 50 to 65 starts on PET-MAD, where later ones have 112."], "first_starts_that_became_something_else_on_PET-MAD": {"cyclo[CCCHCCHCH]*": 9, "cyclo[CCH(CCHC)CH]*": 2, "CHCCCHCHC*": 1, "cyclo[C(CHC)CCHCH]*": 1}, "formation_energy_eV": {"reaction": "6 CH4(g) → CCHCHCCHC* + 10.5 H2(g)", "rev-vdW-DF2": 6.55, "r²SCAN+rVV10": 7.19, "optB88-vdW": 6.72, "RPBE": 8.56, "range": "2.01 eV, 28% of their mean size (0.64 eV without RPBE)", "signs": "agree"}, "in_rev-vdW-DF2": {"bonded": "C to 1 Al and 2 Ru (×2); C to 1 Ru (×3); C to 1 Al and 1 Ru", "bonds_to_the_slab_Å": {"C1–Ru(s)": [1.93, 2.04], "C1–Al(s)": [2.16], "C2–Ru(s)": [2.22], "C4–Al(s)": [1.97], "C4–Ru(s)": [2.38], "C5–Ru(s)": [2.49], "C7–Ru(s)": [2.19], "C9–Ru(s)": [1.89, 2.03], "C9–Al(s)": [2.39]}, "own_bonds_Å": {"C1–C2": 1.45, "C2–H3": 1.1, "C2–C4": 1.42, "C4–C5": 1.47, "C5–H6": 1.1, "C5–C7": 1.43, "C7–H8": 1.09, "C7–C9": 1.43}, "bader_charge_e": -2.29, "bader_charges_e": {"C1": -0.79, "C2": -0.07, "H3": 0.05, "C4": -0.66, "C5": -0.14, "H6": 0.04, "C7": -0.07, "H8": 0.07, "C9": -0.72}, "work_function_eV": {"clean": 4.91, "with_it": 4.44}, "d_band_centre_of_the_bonded_atoms_when_clean_eV": -0.83, "largest_move_of_a_slab_atom_Å": 0.16, "wavenumbers_cm-1": "137 160 270 309 335 366 437 461 471 492 514 544 676 773 834 889 995 1100 1111 1176 1186 1285 1326 1361 2970 3030 3050", "poses_and_their_eV_above_it_on_the_structures_mesh": [["C to 1 Al and 2 Ru (×2); C to 1 Ru (×2); C to 1 Al and 1 Ru", 0.0], ["C to 1 Al and 2 Ru (×2); C to 1 Ru (×3); C to 1 Al and 1 Ru", 0.0], ["C to 1 Al and 2 Ru (×2); C to 1 Ru; C to 1 Al and 1 Ru", 0.01]], "structure_Å": "C1 0.00 0.00 1.26; C2 1.15 0.22 2.11; H3 1.13 0.84 3.01; C4 2.29 -0.47 1.62; C5 3.65 -0.54 2.16; H6 4.05 0.22 2.84; C7 4.32 -1.81 2.20; H8 5.11 -1.99 2.92; C9 3.92 -2.82 1.26; Al(s) -1.40 1.14 0.07; Ru(s) -0.56 -1.37 0.02; Ru(s) 1.28 1.00 0.04; Al(s) 2.08 -1.55 -0.01; Ru(s) 4.79 -1.38 0.11; Al(s) 5.65 -3.90 -0.01; Ru(s) 3.00 -3.96 0.07"}, "run_times": ["a search for a fragment's poses with the learned potential PET-MAD (73 atoms): 472 s on 16 vCPUs (AMD EPYC).", "relaxations with a learned potential, and not DFT (73 atoms): 20 s on one shared H100.", "rev-vdW-DF2 relaxation of a slab, 6 runs (64 to 73 atoms): 22 to 206 s each on 16 vCPUs (AMD EPYC, Intel Xeon).", "rev-vdW-DF2 single point on a slab, with a search for lower electronic states, 4 runs (64 to 73 atoms): 40 to 566 s each on 16 vCPUs (AMD EPYC, Intel Xeon).", "r²SCAN+rVV10 single point on a slab, with a search for lower electronic states, 2 runs (64 to 73 atoms): 60 to 94 s each on 16 vCPUs (AMD EPYC).", "optB88-vdW single point on a slab, with a search for lower electronic states, 2 runs (64 to 73 atoms): 35 to 61 s each on 16 vCPUs (AMD EPYC, Intel Xeon).", "RPBE single point on a slab, with a search for lower electronic states, 2 runs (64 to 73 atoms): 22 to 39 s each on 16 vCPUs (Intel Xeon).", "rev-vdW-DF2 force constants of an adsorbate by finite differences in the DFT code, 2 runs (73 atoms): 455 to 542 s each on 16 vCPUs (Intel Xeon)."]}